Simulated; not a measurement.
{"formula": "Co2Rh5Pt5", "space_group": "C2/m", "property": "magnetic moments under pressure", "method": {"name": "r²SCAN, from cells of slightly less and more volume with the shape and atoms relaxed, at 0 K", "program": "dft", "known_error": "In our tests of r²SCAN on three strongly magnetic metals, the net moment's fall with pressure was within 12% of the measured one in two of them, but three times too small in YFe₂, and in 29 crystals whose d ln m/d ln V was 1 or more, another meta-GGA found no magnetic order in half, and typically differed by a factor of two in the rest."}, "notes": ["The values leave out spin–orbit coupling.", "The remaining notes are on the crystal's structure and ground state.", "r²SCAN puts the magnetic metals Cr, Fe and Co too low in energy beside many of their compounds, so one that has been made can seem unstable, most of all where that element is among its competing phases.", "r²SCAN can give a metal moments that are too large, or that the real one lacks, and can choose the wrong order."], "structure": {"cell": {"a": 11.429, "b": 3.841, "c": 8.592, "beta": 116.05}, "sites": [["Co", "4i", 0.0843, 0, 0.7507], ["Rh", "2a", 0, 0, 0], ["Rh", "4i", 0.1675, 0, 0.5029], ["Rh", "4i", 0.2565, 0, 0.255], ["Pt", "2d", 0, 0.5, 0.5], ["Pt", "4i", 0.3324, 0, -0.0015], ["Pt", "4i", 0.4194, 0, 0.7485]], "relaxed_in": "r²SCAN", "starting_structure": "a calculated one from the Alexandria database"}, "values": {"log_moment_slope_with_log_volume": 2.25, "hydrostatic_bulk_modulus_GPa": 244}, "ground_state": {"method": "r²SCAN", "program": "dft", "energy_above_hull_meV_per_atom": 25, "magnetic_order": "ferromagnetic"}, "notes_on_the_results": {"notes": ["With 2% less and more volume (steps of 0.02 in ln V), and the shape and atoms relaxed, in the same magnetic order, the pressure changes by +5.15 and −4.59 GPa, which is a bulk modulus of 244 GPa. Each 1% of volume changes a by 0.28%, b by 0.36% and c by 0.33%, and the angles too.", "The integral of the spin density's size, which is 0.83 μB per atom, changes by −4.16% when squeezed and by +4.85% when stretched, so d ln m/d ln V is 2.25. The net moment changes by −0.379 and +0.442 μB per formula unit."]}, "run_times": {"this_property": ["r²SCAN relaxation in a fixed cell, 7 runs (12 atoms, 525 k-points, spin-polarised): from 63 s (2 steps) to 2.8 min (3 steps) on 16 vCPUs (Intel Xeon), summing to 13 min."]}}